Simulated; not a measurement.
{"fragment": "CH3CH(C)NCHCNC(CH2)CH2", "formula": "C8H9N2", "face": "Ni(111)", "about": "Part of a network of reactions for the thermal atomic layer deposition of Ni on itself. The slab was cut from the crystal at rev-vdW-DF2's lattice (a = 3.497 Å), and is 6.1 Å thick, with its lowest 50% of atoms held. It's a magnet in rev-vdW-DF2, with up to 0.7 μB on an atom, and the learned potentials that proposed its structures take no spin. In rev-vdW-DF2's tests of this slab with Cl, CO and an adatom, a finer k-mesh than the energies' moved an energy of adsorption by up to 0.01 eV (0.8%), a wider cell (where the site was the same) by 0.007 eV (0.4%), and more held layers by 0.01 eV (0.6%), where the percentages are of those energies' mean size. r²SCAN+rVV10 makes the clean slab a stronger magnet than rev-vdW-DF2 does (0.81 μB an atom against 0.65), and can stand apart on it: counted from CH₄ and H₂, it puts a C atom 0.48 eV higher, against at most 0.13 on the pure metals without spin.", "method": "Plane-wave PAW DFT. rev-vdW-DF2 made the structures and vibrations, from starts that learned potentials proposed, and r²SCAN+rVV10, optB88-vdW and RPBE are single points on those structures. optB88-vdW is close kin to rev-vdW-DF2, so their agreement shows little, and RPBE has no dispersion, so it binds large fragments too weakly. A star marks what is adsorbed. Each fragment is alone in its cell on a clean face, where a film that grows is crowded and rough. Energies are electronic, with no zero-point energy unless they say so. The slab is Ni100, with its lowest 50 atoms held, in a cell of 1.32 nm² by 22.5 Å, with a dipole correction. Its k-mesh is 2×2 shifted for structures and 2×2 shifted for energies, which are extrapolated from a Gaussian smearing of 0.2 eV. Each energy had a search for lower electronic states. rev-vdW-DF2's also tested for a magnet, and the other methods have spin only where it found one. Free molecules and solids were relaxed in rev-vdW-DF2 too, in cells and meshes of their own, and each method has one cutoff for them and the slab. Atoms count as bonded within 1.22 times the sum of their covalent radii plus 0.1 Å, and hollows of different stacking aren't told apart. Wavenumbers are with the slab held still, so by the reduced mass the stretch of a bond to one of its atoms is too low, by up to about half where that atom is much the lighter.", "search": "The learned potential PET-MAD relaxed 112 starts, which were made by docking it at random sites. It then tried 96 changes to the lowest. Another learned potential relaxed 144 more starts. DFT relaxed 3 of the proposed structures.", "known_errors": ["Against 9 binding energies of H, O and small molecules on Ru, Rh and Ir, derived from measurements, the mean absolute error was 0.33 eV (29% of the mean size) in rev-vdW-DF2, 0.49 (43%) in r²SCAN+rVV10, 0.33 (29%) in optB88-vdW and 0.29 (25%) in RPBE. In rev-vdW-DF2, all of them were too strong. RPBE's error is mostly that of NH₃ and two alkanes, which it binds too weakly or not at all. In rev-vdW-DF2, 7 differences between them of over 0.2 eV (0.61 on average) were 25% off, and 100% had the right sign. So rev-vdW-DF2 missed our pass mark (0.2 eV and 25%, with differences under 50% off and 85% right in sign). Trends between faces are barely tested. No measured case had a halogen, a precursor or a large ligand, or was on Mo or a compound.", "A random 75 early fragments were searched again, about three times as hard and from another seed. In rev-vdW-DF2 that found a state over 0.1 eV lower (3% of a mean formation energy) in 6 of them, by at most 0.8 eV. The larger ones among them had had about 50 to 65 starts on PET-MAD, where later ones have 112."], "first_starts_that_became_something_else_on_PET-MAD": {"cyclo[CCH(CH3)N(CHCNC(CH2)2)]*": 4, "CH3C(CH)NCHCNC(CH2)CH2*": 4, "cyclo[C(CH2)CH2N(CH(C)(CH3))CHCN]*": 2, "cyclo[CCH(CH3)NCHCN(C(CH2)2)]*": 2, "others": 3}, "formation_energy_eV": {"reaction": "8 CH4(g) + 2 NH3(g) → CH3CH(C)NCHCNC(CH2)CH2* + 14.5 H2(g)", "rev-vdW-DF2": 8.77, "r²SCAN+rVV10": 9.93, "optB88-vdW": 8.78, "RPBE": 12.67, "range": "3.90 eV, 39% of their mean size (1.16 eV without RPBE)", "signs": "agree"}, "in_rev-vdW-DF2": {"bonded": "C to 3 Ni (×2); N to 1 Ni (×2); C to 1 Ni (×4)", "bonds_to_the_slab_Å": {"C1–Ni(s)": [1.83, 1.83, 1.88], "N8–Ni(s)": [1.91], "C9–Ni(s)": [2.18], "C11–Ni(s)": [1.9, 2.08, 2.28], "N12–Ni(s)": [1.97], "C13–Ni(s)": [2.28], "C14–Ni(s)": [2.0], "C17–Ni(s)": [1.99]}, "own_bonds_Å": {"C1–C2": 1.52, "C2–C4": 1.53, "C2–N8": 1.49, "N8–C9": 1.34, "C9–C11": 1.45, "C11–N12": 1.38, "N12–C13": 1.39, "C13–C14": 1.44, "C13–C17": 1.46}, "bader_charge_e": -1.2, "bader_charges_e": {"C1": -0.46, "C2": 0.33, "C4": 0.03, "N8": -1.0, "C9": 0.43, "C11": 0.15, "N12": -1.04, "C13": 0.35, "C14": -0.14, "C17": -0.12}, "work_function_eV": {"clean": 5.34, "with_it": 4.51}, "d_band_centre_of_the_bonded_atoms_when_clean_eV": -1.46, "moment_of_the_cell_μB": {"clean": 64.57, "with_it": 60.27}, "largest_move_of_a_slab_atom_Å": 0.24, "wavenumbers_cm-1": "83 93 117 163 202 216 233 257 319 324 347 356 405 419 425 457 482 533 551 568 603 622 666 711 813 839 871 880 914 923 971 979 1022 1034 1063 1083 1174 1207 1240 1261 1276 1292 1344 1363 1405 1413 1425 1429 2890 2937 2983 2986 3005 3012 3017 3063 3081", "poses_and_their_eV_above_it_on_the_structures_mesh": [["C to 3 Ni (×2); N to 1 Ni (×2); C to 1 Ni (×4)", 0.0], ["C to 3 Ni (×2); N to 1 Ni (×2); C to 1 Ni (×4)", 0.05], ["C to 3 Ni (×2); N to 2 Ni; C to 1 Ni (×4); N to 1 Ni", 0.35]], "structure_Å": "C1 0.00 0.00 1.18; C2 -0.24 0.86 2.42; H3 -1.12 0.47 2.98; C4 0.97 0.93 3.35; H5 0.74 1.57 4.22; H6 1.23 -0.08 3.70; H7 1.83 1.35 2.81; N8 -0.55 2.20 1.86; C9 -1.74 2.78 2.13; H10 -2.38 2.37 2.93; C11 -2.09 4.05 1.51; N12 -3.21 4.71 1.96; C13 -3.28 6.09 2.01; C14 -2.10 6.93 2.08; H15 -2.25 7.93 2.49; H16 -1.18 6.45 2.40; C17 -4.62 6.67 2.10; H18 -4.66 7.67 2.56; H19 -5.38 5.99 2.48; Ni(s) 0.04 -1.62 0.23; Ni(s) -1.25 0.41 -0.09; Ni(s) 1.34 0.45 0.01; Ni(s) 0.11 2.58 0.11; Ni(s) -2.44 2.59 0.08; Ni(s) -3.72 4.70 0.06; Ni(s) -1.12 4.74 0.04; Ni(s) -2.37 6.93 0.10; Ni(s) -4.92 6.91 0.16"}, "run_times": ["a search for a fragment's poses with the learned potential PET-MAD (119 atoms): 1,455 s on 16 vCPUs (AMD EPYC).", "relaxations with a learned potential, and not DFT (119 atoms): 30 s on one shared H100.", "rev-vdW-DF2 relaxation of a slab, 4 runs (100 to 119 atoms): 519 to 890 s each on 16 vCPUs (AMD EPYC, Intel Xeon).", "rev-vdW-DF2 single point on a slab, with a search for lower electronic states, 3 runs (100 to 119 atoms): 277 to 576 s each on 16 vCPUs (AMD EPYC, Intel Xeon).", "r²SCAN+rVV10 single point on a slab, with a search for lower electronic states, 2 runs (100 to 119 atoms): 543 to 813 s each on 16 vCPUs (AMD EPYC).", "optB88-vdW single point on a slab, with a search for lower electronic states, 2 runs (100 to 119 atoms): 272 to 464 s each on 16 vCPUs (AMD EPYC, Intel Xeon).", "RPBE single point on a slab, with a search for lower electronic states, 2 runs (100 to 119 atoms): 229 to 262 s each on 16 vCPUs (AMD EPYC).", "rev-vdW-DF2 force constants of an adsorbate by finite differences in the DFT code, 4 runs (119 atoms): 1,491 to 2,836 s each on 16 vCPUs (AMD EPYC, Intel Xeon)."]}